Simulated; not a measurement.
{"formula": "Rb2K2OI2", "space_group": "I4/mmm", "property": "point defect", "of": {"defect": "interstitial O"}, "method": {"name": "r²SCAN+rVV10 supercell at one k-point, searched from several starting structures in PBEsol, corrected for its size, and set against HSE06's band edges", "program": "VASP 6.6.1, with our DFT code for the band edges and the permittivity, and pydefect 0.10.1 for the correction"}, "notes": ["Charges from +2 to −2 were calculated, in a supercell of 56 atoms whose images lie 10.6 Å apart. There, at one mean-value k-point, away from Γ, VASP relaxed 17 defect structures with PBEsol, and then, with r²SCAN+rVV10, the best at each charge that the defect held. A relaxation stops, often at its first step in the second functional, once it is predicted to gain under 4 meV more in the first or 8 meV in the second, and that gain is counted. One that runs out of steps may have up to 50 meV left. The size correction (after Kumagai and Oba) uses a static permittivity of 5.6 to 6.0 by axis.", "Each charge's spin was chosen at a k-point that splits degenerate levels, and in PBEsol unless another came close there, so a higher one may be the true one. Only its likeliest places were calculated, so a lower one may have been missed. Only the nearest neighbours are listed, so longer bonds may be left out.", "The remaining notes are on the crystal's structure and ground state.", "The gap in r²SCAN+rVV10 is typically 20 to 30% too narrow, by our tests."], "caution": "Some of these results are doubtful; see the notes after them.", "values": {"stable_charges": null, "transition_levels": null, "formation_energy_with_fermi_level_at_valence_band_top_eV": null, "formation_energy_with_fermi_level_in_mid_gap_eV": null}, "structure": {"cell": {"a": 5.289, "c": 17.948}, "sites": [["Rb", "4e", 0, 0, 0.1495], ["K", "4c", 0, 0.5, 0], ["O", "2a", 0, 0, 0], ["I", "4e", 0, 0, 0.3583]], "relaxed_in": "r²SCAN+rVV10", "starting_structure": "a calculated one, made by putting other elements into a structure from the Materials Project or the Crystallography Open Database and relaxing it with the learned potential PET-OMat"}, "ground_state": {"method": "r²SCAN+rVV10", "program": "our DFT code", "energy_above_hull_meV_per_atom": 0, "magnetic_order": "none"}, "notes_on_the_results": {"notes": ["The band edges are HSE06's, by our DFT code, 2.4 eV apart. Aligned by the mean electrostatic potential, HSE06's valence-band top lies 0.67 eV below r²SCAN+rVV10's, and its conduction-band bottom 0.19 eV above r²SCAN+rVV10's, whose gap is 1.58 eV with the supercell's settings. These values leave out spin–orbit coupling, which hardly changes the ground state's gap. Unless it is said below, a deep level stays put while those edges move, so its depth changes by that edge's shift.", "The defect's levels aren't settled, since at a charge of +2 and +1 a run didn't finish or didn't settle.", "The study goes on without counting those runs of the defect, so none of the numbers below is settled. That leaves no calculated state at a charge of +1, though one there may be stable. It may lie far lower, so any formation energy below may be far too high, and any charge beyond those that were calculated is a guess. As the Fermi level rises through the gap, the defect's charge goes from 0 to −2. (0/−2) lies 2.09 eV above the valence-band top and 0.35 eV below the conduction-band bottom. It takes more than one electron at once (negative U), and there the charge −1 lies 0.13 eV higher.", "At a charge of −2, it has 4 Rb at 2.61 Å. At a charge of 0, it has 1 O at 1.50 Å, and one O atom has moved 0.8 Å away from it.", "Formation energy, not settled: 0.46 eV with the Fermi level in mid-gap (0.46 eV at the valence-band top and −0.23 eV at the conduction-band bottom), under the conditions of growth that favour the defect most, with a chemical potential, counted from the element at 0 K, of −1.47 eV for O, in equilibrium with solid RbI from the Materials Project, solid K₅IO₆ (structure by analogy) and solid Rb₂K₃IO₆ from OQMD. Under the conditions that favour it least, it costs 2.38 eV more. Where the energy is below zero, the defect would form until it had moved the Fermi level.", "At a charge of −2 the defect can capture a hole from the valence-band top, which frees 1.96 eV. Its luminescence isn't settled, since the run at a charge of −1 with the atoms held didn't finish. This capture is at the level (−1/−2), 1.96 eV above the valence-band top and 0.48 eV below the conduction-band bottom. That isn't among the levels above, since the state at a charge of −1 misses being stable by 0.13 eV where it comes nearest. In that state, with one unpaired electron and 89% of the atoms' spin on one O, it has 4 Rb at 2.85 Å and 2 I at 3.43 Å.", "At a charge of +2 and +1 at least one starting structure didn't settle, or rearranged the whole cell, and is left out."], "on_the_method": {"known_error": "This sort of defect wasn't checked systematically, but donors' levels deeper than 0.1 eV were 0.4 eV from measured ones on average, and anion vacancies' 0.6 eV; formation energies were 0.5 eV off for Schottky and Frenkel pairs, nearly all in halides, and a like calculation of neutral oxygen vacancies was 0.8 eV off."}}, "run_times": {"this_property": ["Our DFT code, r²SCAN single point, 2 runs (7 atoms): 6 s (147 k-points) and 7 s (36 k-points) on 4 vCPUs.", "Our DFT code, r²SCAN single point with band energies, 3 runs (7 atoms): from 5 s (36 k-points, bands at 4 k-points) to 11 s (72 k-points, bands at 4 k-points) on 4 vCPUs, summing to 27 s.", "Our DFT code, HSE06 single point (7 atoms, 75 k-points): 34 s on 16 vCPUs (Intel Xeon).", "Our DFT code, r²SCAN DFPT Γ-point phonons, permittivity and Born charges with their ground state (7 atoms, 75 k-points, further k-points of its own for the field's response): 29 s on 16 vCPUs (Intel Xeon).", "pydefect, finite-size charge corrections, 9 runs: 1 to 4 s each on 4 vCPUs (AMD EPYC), summing to 26 s.", "Its runs, timed or not, include those on the perfect crystal, and any on an element, but not those behind its hull of competing phases."]}}